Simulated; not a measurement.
{"formula": "Y3Mg3IrCu2", "space_group": "P-62m", "property": "optical response and colour of a metal", "method": {"name": "r²SCAN", "program": "dft", "known_error": "In our tests on 21 metals, its reflectance near 633 nm missed the measured one by 4 percentage points in the median, but by 19 to 28 in copper, TiN and AuAl₂, and in an earlier test by 38 in VN."}, "notes": ["The spectrum is that of independent particles, without local fields or spin–orbit coupling. The free electrons' damping isn't calculated, but taken as 0.1 eV. The transitions between bands are smeared by 0.1 eV, and their lifetimes, which would smooth peaks and dips, are left out.", "A reflectance is a flat surface's at normal incidence, and the colour is that of its mirror reflection in daylight. They and ε are means over polarisations. The film is free-standing and has that mean ε, and the sunlight is AM1.5G. The sphere is far smaller than the wavelength, and a value for a range is a mean over photon energy. The dip is the lowest clear local minimum from 390 to 750 nm, and its place is only rough.", "r²SCAN puts the filled d bands of Cu too high, so any transitions from them begin too low, in a true metal by some tenths of an eV.", "The lowest plasmon is taken as the first energy at which ε₁ rises through zero with an ε₂ under 2, or under 5 if that zero is sharp. The strongest peak of energy loss can lie far higher. Over 8 eV ε₁ often grazes zero, so the plasmon can be many eV wide, and another zero could have counted. Its energy hasn't been tested against measurement."], "structure": {"cell": {"a": 7.231, "c": 4.228}, "sites": [["Y", "3f", 0.4046, 0, 0], ["Mg", "3g", 0.7602, 0, 0.5], ["Ir", "1a", 0, 0, 0], ["Cu", "2d", "1/3", "2/3", 0.5]], "relaxed_in": "r²SCAN", "starting_structure": "a calculated one from the Open Quantum Materials Database"}, "values": {"unscreened_plasma_energy_of_free_electrons_eV": 3.5, "least_unscreened_plasma_energy_over_polarisations_eV": 2.82, "polarisation_of_plasmon_and_onset": "along c", "lowest_plasmon_eV": 11.55, "interband_onset_eV": null, "reflectance_percent": {"450 nm": 43, "550 nm": 59, "633 nm": 63, "650 nm": 63}, "permittivity_at_633_nm": {"ε1": -8.9, "ε2": 15}, "dip_in_reflectance": {"wavelength_nm": 470, "reflectance_percent": 42}, "interband_ε2": {"0.5 eV": 77, "0.75 eV": 57, "1 eV": 32, "1.25 eV": 25, "1.5 eV": 18, "2 eV": 14, "3 eV": 11, "5 eV": 4.6}, "plasmonic_quality_−ε1/ε2_at_633_nm": 0.6, "colour_CIELAB": {"L*": 81, "a*": 0, "b*": 15, "C*": 15}, "sunlight_absorbed_by_an_opaque_piece_percent": 37, "daylight_through_a_10_nm_film_percent": 37, "width_of_hyperbolic_range_eV": 0.0, "absorption_of_a_small_sphere_in_water_um2_per_um3": {"400 to 700 nm": 24, "700 to 1350 nm": 5.8}, "mean_interband_ε2_from_800_to_2500_nm": 39}, "ground_state": {"method": "r²SCAN", "program": "dft", "energy_above_hull_meV_per_atom": 31, "magnetic_order": "none"}, "notes_on_the_results": {"notes": ["The free electrons' plasma energy is 3.50 eV (2.8 across c and 4.6 along c). The plasmon is given for light polarised along c, where the crystal conducts best. That polarisation's ε₁ first rises through zero at 2.93 eV, but with an ε₂ of 6.7 that is too damped to count as a plasmon. The lowest zero that is sharp, or has little loss, is the plasmon at 11.55 eV.", "Up to 8 eV, the mean ε₂ of the transitions between bands has a local peak of 11 at 3.1 eV. For light polarised along c, the ε₂ of the transitions between bands is already over 1 at 0.3 eV, the lowest energy that is looked at, so no onset is given. A clear window, in which it stays under 1 just above the plasmon, is looked for only where the plasmon lies under 5 eV.", "At 633 nm, depending on the polarisation, it reflects 61% across c and 69% along c, a contrast of 8 points.", "Between 0.5 and 5 eV, a small sphere of it in water absorbs with its most prominent peak at 2.52 eV, where its cross-section for each volume is 35 μm² per μm³ and ε is −4.8 + 7.0i for the polarisation that absorbs most. By 5 eV that cross-section has risen further, to 102. The sphere's plasmon needs ε₁ near −3.5 and a small ε₂.", "From 2.59 eV to 2.85 eV, ε₁ is negative for one polarisation and positive for another, and that is the widest of several such stretches. But to count as hyperbolic it has to be larger in size than ε₂ in both, and no such range is 0.05 eV wide. Within that stretch it comes nearest at 2.68 eV, where ε is 1.5 + 9.6i across c and −3.3 + 6.1i along c."]}, "run_times": {"this_property": ["r²SCAN single point with independent-particle optics (9 atoms, 360 k-points, 137 bands, k·p interpolation between the k-points): 91 s on 4 vCPUs (AMD EPYC)."]}}